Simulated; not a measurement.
{"formula": "KAmGeS4", "space_group": "P2_1", "property": "Bader charges", "method": {"name": "r²SCAN+rVV10, with Bader's analysis of the density", "program": "our DFT code", "known_error": "In our tests on over 100 crystals, our DFT code's and VASP's mean charges of an element differed by 0.01 e in the median, and by about 0.3 e at most, in perchlorates, where our DFT code's match a calculation with all the electrons."}, "notes": ["A Bader charge is not an oxidation state: in a salt it's usually smaller, and in an alloy it also counts how the atoms share the space.", "Our own script averages the atoms' charges, and gives any maximum of the density on a bond between two like atoms of a non-metal or metalloid to those atoms.", "The values leave out spin–orbit coupling.", "The remaining notes are on the crystal's structure and ground state.", "Nearly all the compounds of Am from which the hull is built are copies of like elements' compounds, so a missing competing phase is likelier than usual.", "A partly filled 5f shell has several states in r²SCAN, and a calculation can end in one that is up to 0.1 eV per atom above the lowest, with another gap and another ranking of the magnetic orders. In our tests against measurement, r²SCAN bound trivalent americium too weakly, by about 0.8 eV for each Am atom, and tetravalent by 0.4. So it can make americium divalent where it really isn't.", "The ground state's moments on americium are the spins alone, without the orbital moments that spin–orbit coupling brings. In trivalent americium, the usual kind, the orbital moment cancels the spin, so americium may really have no moment.", "r²SCAN puts the filled 5f levels of americium too high and the empty ones too low, so the real gap may be much wider than r²SCAN's.", "The ground state's two gaps alone don't show whether spin–orbit coupling has inverted the bands.", "With spin–orbit coupling a gap in r²SCAN+rVV10 is usually too narrow, unless the bands are inverted, so it needn't be nearer the real one than the gap without.", "r²SCAN+rVV10 can choose the wrong magnetic order, or give one to a crystal that really has none."], "caution": "The crystal's structure or ground state is in some doubt; see the notes after the results.", "values": {"mean_charges_e": {"K": 0.85, "Am": 1.81, "Ge": 1.4, "S": -1.02}, "mean_basin_volumes_Å3": {"K": 21.6, "Am": 20.1, "Ge": 12.1, "S": 31.2}}, "structure": {"cell": {"a": 6.584, "b": 6.706, "c": 8.494, "beta": 107.61}, "sites": [["K", "2a", 0.2378, 0, 0.4366], ["Am", "2a", 0.2657, 0.0248, 0.9432], ["Ge", "2a", 0.2812, 0.4793, 0.1819], ["S", "2a", 0.0717, 0.4217, 0.9275], ["S", "2a", 0.0825, 0.472, 0.3464], ["S", "2a", 0.4725, 0.7428, 0.7726], ["S", "2a", 0.4771, 0.7522, 0.2091]], "relaxed_in": "r²SCAN+rVV10", "starting_structure": "a guess, made by putting other elements into another crystal's structure, with its cell estimated from like compounds, by learned potentials and a fit to DFT's volumes"}, "ground_state": {"method": "r²SCAN+rVV10", "program": "our DFT code", "energy_above_hull_meV_per_atom": 0, "magnetic_order": "ferromagnetic", "kind_of_order_is_decided_in_this_method": false}, "notes_on_the_results": {"notes": ["The remaining notes are on the crystal's structure and ground state.", "The magnetic order is undecided, since the lowest states are too close to rank with confidence."]}, "run_times": {"this_property": ["Our DFT code, r²SCAN+rVV10 single point with Bader charges (14 atoms, 120 k-points, spin-polarised): 1.7 min on 16 vCPUs (Intel Xeon)."]}}